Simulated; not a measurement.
{"subject": "β-Ga₂O₃ with Ce on 4.17% of the Ga sites (1.6×10²¹ cm⁻³)", "series": ["Dopants on 4.17% of the Ga sites of β-Ga₂O₃ (1.6×10²¹ cm⁻³)", "Ce on Ga in β-Ga₂O₃"], "host": {"name": "β-Ga₂O₃", "space_group": "C2/m", "conventional_vectors_ang": {"a": [12.256, 0.0, 0.005], "b": [0.0, 3.04, 0.0], "c": [-1.389, 0.0, 5.641]}, "about": "Its lattice was relaxed beforehand in our DFT code, with r²SCAN.", "conduction_edge_at": "Γ", "valence_edge_at": "a point 0.70 Å⁻¹ from Γ"}, "cell": {"about": "One neutral dopant in a periodic cell with the undoped lattice, so the dopants form an ordered array, all of them substitutional, with no pairs, clusters or compensating defects. It doesn't show whether so much can be dissolved, or how much of it would be active in a real sample. In particular, one neutral dopant can't form a negative DX centre by taking another's electron.", "formula": "Ga23O36Ce", "nearest_dopants_apart_ang": 8.7, "vectors_ang": [[4.74, 4.56, 5.643], [-4.74, 4.56, -5.643], [-7.517, 4.56, 5.638]]}, "structure": {"method": "r²SCAN in VASP 6.6.1 (our patched build), on a k-mesh of 3×3×3, through Γ, with our own optimiser. PBEsol first relaxed 12 starts with no symmetry in a cell of 60 atoms: the dopant on each of the 2 distinct sites, and on the best one or two, with its neighbours moved out or in, with a bond broken in either of two ways, and shaken. r²SCAN then relaxed the lowest few there, each with the symmetry that it nearly had, and the best once more with no symmetry and a bond stretched. A form with less symmetry is taken only if it's lower by about 0.03 eV. In r²SCAN, a dopant whose valence differs from the replaced atom's began with a moment, and unless one is given lost it, or was lower without it. A hybrid's own relaxation, which wasn't run, might trap a carrier that this leaves free.", "site": "Ga 4i, beside 6 O", "point_group": "m", "keeps_the_site's_symmetry": true, "dopant's_move_ang": 0.3, "bonds_ang": ["O 2.191", "O 2.215", "O 2.215", "O 2.341", "O 2.388", "O 2.388"], "moment_bohr_magnetons": 0.82, "the_replaced_atom's_bonds_ang": ["O 1.938", "O 1.945", "O 1.945", "O 2.012", "O 2.073", "O 2.073"], "atoms_near_the_dopant_ang": ["Ce 0.000 0.000 0.000", "O 2.191 0.000 0.049", "O -0.628 1.849 1.045", "O -0.628 -1.849 1.045", "O -2.102 0.000 -1.030", "O 0.081 1.664 -1.711", "O 0.081 -1.664 -1.711", "O 0.970 0.000 2.701", "Ga -0.077 -3.106 -0.304", "Ga -0.077 3.106 -0.304", "Ga 0.017 1.596 2.743", "Ga 0.017 -1.596 2.743", "Ga -1.796 1.517 -2.366", "Ga -1.796 -1.517 -2.366", "Ga -3.384 0.000 0.315", "Ga 2.999 -1.589 0.369", "Ga 2.999 1.589 0.369", "O -2.791 0.000 2.068", "O 1.853 -3.016 0.075", "O 1.853 3.016 0.075", "O 2.361 0.000 -2.689", "Ga 1.416 1.548 -3.002", "Ga 1.416 -1.548 -3.002", "O -1.395 0.000 -3.527", "O -2.015 -3.081 -1.001", "O -2.015 3.082 -1.001"], "other_forms": [{"energy_over_it_eV": 0.64, "site": "Ga 4i, beside 4 O", "point_group": "m", "keeps_the_site's_symmetry": true, "dopant's_move_ang": 0.02, "bonds_ang": ["O 2.111", "O 2.128", "O 2.128", "O 2.167"], "moment_bohr_magnetons": 0.82}]}, "lattice_strain": {"method": "r²SCAN in VASP 6.6.1 (our patched build): the doped cell's stress, less the undoped cell's and corrected for the plane waves' cutoff and the forces left on its atoms, over the host's stiffness. This is the strain that would free the cell, to first order, averaged over the dopant's orientations. It includes the free carriers' own effect. The bands below are at the undoped lattice, and the gap's further change is the undoped host's under this strain, in r²SCAN.", "known_error": "Against measured lattices, for 17 dopants in Si, Ge, diamond, GaAs, GaSb and two oxides, the median error in the strain over the dopants' density was 0.25 Å³, or 9%, with every sign right, which passed our check. In those oxides, Nb's in SrTiO₃ was 1% too large, and Sn's in In₂O₃ 37% too small. It has no layered host. ", "mean_linear_strain_percent": 0.956, "by_axis_percent": {"along a": 0.953, "along b": 1.31, "normal to a and b": 0.606}, "linear_strain_over_the_dopants'_density_ang3": 6.03, "gap's_further_change_eV": -0.227}, "bands": {"method": "Each method is a self-consistent run in VASP 6.6.1 (our patched build) on the structure above, with a Gaussian smearing of 0.08 eV and no spin–orbit coupling. Our own script unfolds its orbitals by projecting them on the host's Bloch states. A doped cell's band edge is where most of the weight of the host's edge state has gone, so the dopant's own states may lie in the gap beyond it. Where the dopant splits degenerate states, an edge or valley is the mean of those that fold onto one k-point of the cell. Changes are from the same cell with no dopant, and an edge's own shift is against the mean potential at the cores of the host's atoms beyond the dopant's neighbours. A share on an atom is that of the weight within all the atoms' spheres. Carriers count as free where over half of their orbital (or 35%, if that gives a whole number of them) lies on the host's few states nearest the edge, or nearly all on its nearest dozen, and the edge itself holds some. Two filled orbitals that share one such state evenly count as one. The plane waves reach 430 eV, with the PAW files Ce_GW, Ga_d_GW and O_GW. The undoped host's Fermi surface for that many carriers comes from fine k-meshes of its primitive cell, in the same method, at 0 K, and gives the rigid bands' values. The unfolded band's shift and slope at one pair of k-points then give the values with the dopant, and those with the same carriers in a uniform background in its place. Those points lie away from the array's Bragg planes, on HSE06's surface for the nearest of 0.5, 1, 2 or 3 carriers in the cell. An ordered array also slows an orbital just by mixing in the host's states that it folds nearby, as a random alloy wouldn't. So the slope is divided by that which the same mixture of up to 14 of the nearest would have in the rigid bands. The Fermi level and the edges keep the array's repulsion between those states, except among nearly level ones, whose mean is taken. The optical mass is ne²/ε₀ωp², with ωp unscreened, so a measured plasma edge lies lower by about √ε∞. It has no enhancement by phonons. None of these functionals has the carriers' dynamical screening, which narrows a real doped crystal's gap, and only the hybrid has part of their exchange. The absorption edge is the lowest vertical transition that the carriers don't block, whether or not it's allowed, with no excitons or band tails. The band that holds no carriers is taken to shift as its edge does. The array folds host states near the conduction edge onto each other, and the dopant's self-consistent potential mixes them. The scattering potential is the root-mean-square matrix element between those that first become nearly level, about 1.21 eV from the edge and 0.67 Å⁻¹ apart, times the cell's volume. Where a second band is nearly level at the same wavevector, the mean includes the element with it too, which may be zero by symmetry. In the Born approximation the rate of scattering between them goes as its square. It isn't a mobility, and says nothing of scattering between other states. It's left out where the dopant mixes them strongly with further levels. Levels are from the doped cell's valence edge, and their ranges are over the k-points that were run. The dopant's own are the states with over a quarter of their weight on it, within the energies that were looked at.", "known_error": "The masses missed our check against measured plasma energies: for 10 pairs of host and dopant, HSE06's median error was 32%, and the meta-GGAs' 19 to 34%. In HSE06, Mo in In₂O₃ got no mass, and counts as a miss. P in Ge was within 1%, Sn in In₂O₃ about 10% too light, C in GaAs 45% too heavy, and Nb in SrTiO₃ 65% too light. Two labs' masses for Al in ZnO themselves differ by a factor of 1.8. The rise of the absorption edge, or of the Fermi level over the valence edge, missed our check: for 10 donors in oxides and GaN, HSE06's was always above the measured one, by a median of 0.24 eV, or 82%, and the meta-GGAs' by 0.23 to 0.29 eV. It had the right order in 39 of the 41 pairs of one lab's samples that differ by over 0.05 eV. The gap's narrowing by carriers missed our check: for Si in β-Ga₂O₃ and Zn in GaAs, HSE06 gave only about 12% of that inferred from measurements, and the meta-GGAs about 5%. Which of a dopant's carriers are bound, and its own levels, weren't checked against measurements, and one dopant in a cell can't be a mixture of charge states. Mo on 6.25% of In₂O₃'s In sites has no free electrons here in HSE06, though measured Mo-doped films have 2 to 5×10²⁰ cm⁻³. In our tests on F in ZnO and Al in Si, a cutoff of 620 eV with finer grids moved the meta-GGAs' change of gap, Fermi level and mass by at most 1%. For Al in 54 atoms of Si, a finer k-mesh moved HSE06's by 3%, 1% and under 1%. The array's shape matters. For 147 dopants in two shapes of cell, scaled to one concentration, r²SCAN's change of gap differed by a median of 0.012 eV (28% of it), and for one in ten by over 0.04 eV, or more than its own size. Between two shapes of cell, for 120 donors and acceptors in r²SCAN, the dopant's effect on the Fermi level differed by a median of 0.006 eV (2% of its depth), and for one in ten by over 0.04 eV (9%). Its effect on the mass differed by under 4% of the mass for nine in ten. ", "HSE06, a screened hybrid": {"k_mesh": "2×2×2, shifted off Γ", "spin": "It was started with a moment, and the array's moments are all parallel. An edge's level is the two spins' mean.", "outcome": "It gives no free carriers.", "moment_bohr_magnetons": {"cell": 1.0, "in_the_dopant's_sphere": 0.93, "in_its_neighbours'": -0.02}, "undoped_gap_eV": 4.149, "gap_change_eV": 0.169, "conduction_edge": {"shift_eV": 0.169, "weight_kept_percent": 90, "on_the_dopant_percent": 0.8, "minority_spin_over_majority_eV": 0.0}, "valence_edge": {"shift_eV": 0.001, "weight_kept_percent": 83, "on_the_dopant_percent": 0.7, "split_in_the_majority_spin_between": [{"shift_eV": -0.051, "weight_percent": 10}, {"shift_eV": 0.012, "weight_percent": 74}], "minority_spin_over_majority_eV": 0.001}, "gap_between_the_cell's_filled_and_empty_bands_at_the_k_points_run_eV": 0.577, "conduction_band_at_the_level_that_one_electron_for_each_dopant_would_reach": {"slope_over_the_undoped_band's": 1.0, "with_only_the_seven_nearest_put_down_to_the_array": 0.99, "with_the_array's_own_slowing": 0.96, "weight_kept_percent": 92, "on_the_dopant_percent": 0.6, "mostly_in_its_shell": "f", "on_the_replaced_atom_when_undoped_percent": 2.1}, "scattering_potential_for_electrons_eV_ang3": 50.0, "impurity_bands_in_the_gap": [{"spin": "majority", "mean_eV": 0.11, "range_eV": [0.04, 0.13], "filled_percent": 100, "on_the_dopant_percent": 7, "on_its_neighbours_percent": 52, "can_hold_electrons": 1}, {"spin": "minority", "mean_eV": 0.13, "range_eV": [0.06, 0.15], "filled_percent": 100, "on_the_dopant_percent": 7, "on_its_neighbours_percent": 54, "can_hold_electrons": 1}, {"spin": "majority", "mean_eV": 3.74, "range_eV": [3.73, 3.74], "filled_percent": 100, "on_the_dopant_percent": 99, "on_its_neighbours_percent": 0, "can_hold_electrons": 1}], "dopant's_own_levels": [{"shell": "f", "lies": "in the gap", "spin": "majority", "mean_eV": 3.74, "range_eV": [3.73, 3.74], "filled_percent": 100, "on_the_dopant_percent": 99}], "energies_looked_at_eV": [-1.2, 7.8], "notes": ["The cell's own gap is narrower than that between these edges, since other states lie between them."]}, "r²SCAN, a meta-GGA": {"k_mesh": "4×4×4, shifted off Γ", "spin": "It was started with a moment, and the array's moments are all parallel. An edge's level is the two spins' mean.", "outcome": "States that aren't host-like lie at the Fermi level and pin it, so each dopant gives about 0.2 free electrons to the host's conduction band, or 3.2×10²⁰ cm⁻³. That is our estimate of what the band holds once it has one Fermi level with those states, whose own levels are held fixed. The run's coarse k-mesh counts 0.19. It's more sensitive still to the dopant's bonds, which are r²SCAN's in every method. ", "moment_bohr_magnetons": {"cell": 0.81, "in_the_dopant's_sphere": 0.74, "in_its_neighbours'": -0.04}, "undoped_gap_eV": 2.964, "gap_change_eV": 0.185, "conduction_edge": {"shift_eV": 0.152, "weight_kept_percent": 90, "on_the_dopant_percent": 0.8, "minority_spin_over_majority_eV": 0.005}, "valence_edge": {"shift_eV": -0.033, "weight_kept_percent": 89, "on_the_dopant_percent": 0.5, "minority_spin_over_majority_eV": 0.0}, "free_electrons": {"with_the_dopant": {"fermi_level_above_the_conduction_edge_eV": 0.543, "fermi_level_above_the_valence_edge_eV": 3.692, "absorption_edge's_rise_eV": 0.728}, "undoped_with_rigid_bands": {"fermi_level_above_the_conduction_edge_eV": 0.566, "absorption_edge's_rise_eV": 0.566, "optical_mass_in_electron_masses": 0.344, "optical_mass_by_axis": {"along a": 0.349, "along b": 0.347, "normal to a and b": 0.336}, "unscreened_plasma_energy_eV": 1.13, "states_at_the_fermi_level_per_eV_cm3": 9.7e+20}, "rigid_bands'_change_with_spin_orbit_coupling": {"fermi_level's_depth_eV": 0.0, "optical_mass_percent": 0}}, "conduction_band_at_the_level_that_0.5_electrons_for_each_dopant_would_reach": {"slope_over_the_undoped_band's": 0.99, "with_only_the_seven_nearest_put_down_to_the_array": 0.97, "with_the_array's_own_slowing": 0.95, "weight_kept_percent": 90, "on_the_dopant_percent": 2.4, "mostly_in_its_shell": "f", "on_the_replaced_atom_when_undoped_percent": 2.2}, "scattering_potential_for_electrons_eV_ang3": 39.0, "dopant's_own_levels": [{"shell": "f", "lies": "in the conduction band", "spin": "majority", "mean_eV": 3.68, "range_eV": [3.67, 3.68], "filled_percent": 81, "on_the_dopant_percent": 98}, {"shell": "f", "lies": "in the conduction band", "spin": "majority", "mean_eV": 5.13, "range_eV": [4.74, 5.39], "filled_percent": 0, "on_the_dopant_percent": 91}, {"shell": "f", "lies": "in the conduction band", "spin": "minority", "mean_eV": 5.57, "range_eV": [5.22, 6.36], "filled_percent": 0, "on_the_dopant_percent": 84}], "energies_looked_at_eV": [-1.2, 6.6], "notes": ["The sampled k-points lie too far beyond this Fermi surface to give a mass with the dopant."]}, "TASK, a meta-GGA made for band gaps": {"k_mesh": "4×4×4, shifted off Γ", "spin": "It was started with a moment, and the array's moments are all parallel. An edge's level is the two spins' mean.", "outcome": "States that aren't host-like lie at the Fermi level and pin it, so each dopant gives about 0.1 free electrons to the host's conduction band, or 1.6×10²⁰ cm⁻³. That is our estimate of what the band holds once it has one Fermi level with those states, whose own levels are held fixed. The run's coarse k-mesh counts 0.17. It's more sensitive still to the dopant's bonds, which are r²SCAN's in every method. ", "moment_bohr_magnetons": {"cell": 0.83, "in_the_dopant's_sphere": 0.8, "in_its_neighbours'": -0.04}, "undoped_gap_eV": 4.058, "gap_change_eV": 0.161, "conduction_edge": {"shift_eV": 0.135, "weight_kept_percent": 90, "on_the_dopant_percent": 1.1, "minority_spin_over_majority_eV": 0.009}, "valence_edge": {"shift_eV": -0.027, "weight_kept_percent": 55, "on_the_dopant_percent": 1.8, "minority_spin_over_majority_eV": 0.001}, "free_electrons": {"with_the_dopant": {"fermi_level_above_the_conduction_edge_eV": 0.324, "fermi_level_above_the_valence_edge_eV": 4.543, "absorption_edge's_rise_eV": 0.485}, "undoped_with_rigid_bands": {"fermi_level_above_the_conduction_edge_eV": 0.337, "absorption_edge's_rise_eV": 0.337, "optical_mass_in_electron_masses": 0.341, "optical_mass_by_axis": {"along a": 0.351, "along b": 0.341, "normal to a and b": 0.331}, "unscreened_plasma_energy_eV": 0.801, "states_at_the_fermi_level_per_eV_cm3": 7.6e+20}}, "conduction_band_at_the_level_that_0.5_electrons_for_each_dopant_would_reach": {"slope_over_the_undoped_band's": 0.99, "with_only_the_seven_nearest_put_down_to_the_array": 0.97, "with_the_array's_own_slowing": 0.95, "weight_kept_percent": 89, "on_the_dopant_percent": 2.7, "mostly_in_its_shell": "f", "on_the_replaced_atom_when_undoped_percent": 2.2}, "scattering_potential_for_electrons_eV_ang3": 41.0, "impurity_bands_in_the_gap": [{"spin": "minority", "mean_eV": 0.05, "range_eV": [0.01, 0.1], "filled_percent": 100, "on_the_dopant_percent": 6, "on_its_neighbours_percent": 47, "can_hold_electrons": 1}], "dopant's_own_levels": [{"shell": "f", "lies": "in the conduction band", "spin": "majority", "mean_eV": 4.53, "range_eV": [4.52, 4.57], "filled_percent": 83, "on_the_dopant_percent": 97}, {"shell": "f", "lies": "in the conduction band", "spin": "majority", "mean_eV": 5.54, "range_eV": [5.43, 5.57], "filled_percent": 0, "on_the_dopant_percent": 87}, {"shell": "f", "lies": "in the conduction band", "spin": "majority", "mean_eV": 5.69, "range_eV": [5.5, 5.9], "filled_percent": 0, "on_the_dopant_percent": 94}, {"shell": "f", "lies": "in the conduction band", "spin": "minority", "mean_eV": 6.35, "range_eV": [6.13, 6.82], "filled_percent": 0, "on_the_dopant_percent": 89}], "energies_looked_at_eV": [-1.2, 7.7], "notes": ["The sampled k-points lie too far beyond this Fermi surface to give a mass with the dopant."]}, "LAK, a meta-GGA made for gaps and bonding": {"k_mesh": "4×4×4, shifted off Γ", "spin": "It was started with a moment, and the array's moments are all parallel. An edge's level is the two spins' mean.", "outcome": "States that aren't host-like lie at the Fermi level and pin it, so each dopant gives about 0.1 free electrons to the host's conduction band, or 1.6×10²⁰ cm⁻³. That is our estimate of what the band holds once it has one Fermi level with those states, whose own levels are held fixed. The run's coarse k-mesh counts 0.16. It's more sensitive still to the dopant's bonds, which are r²SCAN's in every method. ", "moment_bohr_magnetons": {"cell": 0.83, "in_the_dopant's_sphere": 0.86, "in_its_neighbours'": -0.04}, "undoped_gap_eV": 3.243, "gap_change_eV": 0.189, "conduction_edge": {"shift_eV": 0.161, "weight_kept_percent": 89, "on_the_dopant_percent": 1.2, "minority_spin_over_majority_eV": 0.007}, "valence_edge": {"shift_eV": -0.028, "weight_kept_percent": 82, "on_the_dopant_percent": 0.7, "minority_spin_over_majority_eV": 0.002}, "free_electrons": {"with_the_dopant": {"fermi_level_above_the_conduction_edge_eV": 0.35, "fermi_level_above_the_valence_edge_eV": 3.782, "absorption_edge's_rise_eV": 0.537}, "undoped_with_rigid_bands": {"fermi_level_above_the_conduction_edge_eV": 0.364, "absorption_edge's_rise_eV": 0.364, "optical_mass_in_electron_masses": 0.32, "optical_mass_by_axis": {"along a": 0.324, "along b": 0.323, "normal to a and b": 0.313}, "unscreened_plasma_energy_eV": 0.827, "states_at_the_fermi_level_per_eV_cm3": 7.2e+20}}, "conduction_band_at_the_level_that_0.5_electrons_for_each_dopant_would_reach": {"slope_over_the_undoped_band's": 0.99, "with_only_the_seven_nearest_put_down_to_the_array": 0.97, "with_the_array's_own_slowing": 0.96, "weight_kept_percent": 91, "on_the_dopant_percent": 1.7, "mostly_in_its_shell": "f", "on_the_replaced_atom_when_undoped_percent": 2.2}, "scattering_potential_for_electrons_eV_ang3": 41.0, "dopant's_own_levels": [{"shell": "f", "lies": "in the conduction band", "spin": "majority", "mean_eV": 3.76, "range_eV": [3.75, 3.81], "filled_percent": 83, "on_the_dopant_percent": 97}, {"shell": "f", "lies": "in the conduction band", "spin": "majority", "mean_eV": 5.59, "range_eV": [5.16, 5.95], "filled_percent": 0, "on_the_dopant_percent": 89}, {"shell": "f", "lies": "in the conduction band", "spin": "minority", "mean_eV": 6.08, "range_eV": [5.77, 6.82], "filled_percent": 0, "on_the_dopant_percent": 84}], "energies_looked_at_eV": [-1.2, 6.9], "notes": ["The sampled k-points lie too far beyond this Fermi surface to give a mass with the dopant."]}, "agreement": "The methods disagree on the number of free carriers. At the undoped lattice the gap widens in HSE06, r²SCAN, TASK and LAK."}, "run_times": ["PBEsol relaxation of a doped cell in VASP, 13 runs (60 atoms): 830 to 2,310 s each on 8 vCPUs (AMD EPYC, Intel Xeon).", "r²SCAN relaxation of a doped cell in VASP, 11 runs (60 atoms): 1,505 to 5,130 s each on 32 vCPUs (AMD EPYC, Intel Xeon).", "r²SCAN stress of the doped cell in VASP (60 atoms): 3,209 s on 32 vCPUs (AMD EPYC).", "r²SCAN stress of the undoped cell in VASP (60 atoms): 1,383 s on 32 vCPUs (AMD EPYC).", "r²SCAN bands of the doped cell in VASP (60 atoms): 2,691 s on 32 vCPUs (AMD EPYC).", "r²SCAN bands of the undoped cell in VASP (60 atoms): 841 s on 32 vCPUs (AMD EPYC).", "TASK bands of the doped cell in VASP (60 atoms): 2,362 s on 32 vCPUs (Intel Xeon).", "TASK bands of the undoped cell in VASP (60 atoms): 1,094 s on 32 vCPUs (AMD EPYC).", "LAK bands of the doped cell in VASP (60 atoms): 1,513 s on 32 vCPUs (Intel Xeon).", "LAK bands of the undoped cell in VASP (60 atoms): 1,004 s on 32 vCPUs (AMD EPYC).", "HSE06 bands of the doped cell in VASP (60 atoms): 15,890 s on 32 vCPUs (AMD EPYC).", "HSE06 bands of the undoped cell in VASP (60 atoms): 4,177 s on 32 vCPUs (AMD EPYC)."]}